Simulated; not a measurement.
{"formula": "Fr2NpO3", "space_group": "Cmc2_1", "property": "refractive index and optical absorption", "method": {"name": "r²SCAN+rVV10 by independent particles, moved to HSE06's gap, without excitons, local fields, phonons or spin–orbit coupling", "program": "dft", "known_error": "We have no test on magnets, and in our tests on 54 other crystals with direct gaps over 1.2 eV, it missed the refractive index measured below the gap by 3% on average."}, "notes": ["Spin–orbit coupling, which is left out, splits a partly filled f shell, and may change the gap and this spectrum markedly.", "The onsets share the error of HSE06's gap. We have no test on such magnets, and in our tests on four magnetic dioxides of actinides HSE06 missed the measured gap by 0.3 eV on average.", "The remaining notes are on the crystal's structure and ground state.", "Nearly all the compounds of Fr from which the hull is built are copies of like elements' compounds, so a missing competing phase is likelier than usual.", "A partly filled 5f shell has several states in r²SCAN, and a calculation can end in one that is up to 0.1 eV per atom above the lowest, with another gap and another ranking of the magnetic orders.", "The ground state's moments on neptunium are the spins alone, without the orbital moments that spin–orbit coupling brings. The real moments on neptunium, and their order, may be quite different, or they may vanish.", "r²SCAN puts the filled 5f levels of neptunium too high and the empty ones too low, so the real gap may be much wider than r²SCAN's, as it was by 1.5 to 2 eV in our tests of three dioxides.", "r²SCAN+rVV10 can choose the wrong magnetic order, or give one to a crystal that really has none."], "caution": "Some of these results are doubtful; see the notes after them.", "values": {"refractive_index_at_long_wavelengths": 1.96, "electronic_permittivity": 3.85, "refractive_index_at_589_nm": 2.06, "refractive_index_at_589_nm_by_polarisation": {"along a": 1.91, "along b": 2.04, "along c": 2.23}, "birefringence_at_long_wavelengths": 0.175, "birefringence_at_589_nm": 0.323, "abbe_number": null, "onset_of_direct_absorption_at_1_per_μm_eV": 2.51, "onset_above_band_gap_eV": 0.01, "onset_of_direct_absorption_at_10_per_μm_eV": 2.7, "direct_absorption_at_589_nm_per_μm": 0, "efficiency_of_an_ideal_solar_cell_0.5_μm_thick_by_direct_absorption_percent": 11.1}, "structure": {"cell": {"a": 11.718, "b": 7.734, "c": 6.463}, "sites": [["Fr", "8b", 0.1646, 0.1423, 0], ["Np", "4a", 0, 0.4145, 0.4768], ["O", "4a", 0, 0.1543, 0.4331], ["O", "8b", 0.1176, 0.4901, 0.7331]], "relaxed_in": "r²SCAN+rVV10", "starting_structure": "a guess, made by putting other elements into another crystal's structure, with its cell estimated from like compounds, by learned potentials and a fit to DFT's volumes"}, "ground_state": {"method": "r²SCAN+rVV10", "program": "dft", "energy_above_hull_meV_per_atom": 13, "magnetic_order": "antiferromagnetic", "kind_of_order_is_decided_in_this_method": false}, "notes_on_the_results": {"notes": ["Every transition is moved up by 1.59 eV, which makes the least direct gap 2.51 eV, as in HSE06. That is also its band gap, to within 0.02 eV.", "The transition across r²SCAN+rVV10's least direct gap is forbidden or nearly so: its Kane energy 2|p|²/m is under 0.01 eV. No transition at that point up to 3.0 eV higher has a mean Kane energy of 1 eV.", "Some polarisation reaches 1 per μm at 2.51 eV, and at 3.47 eV all of them do, a spread of 0.97 eV. By axis, it is first reached at 3.24 eV along a, 2.51 eV along b and 2.66 eV along c. In between, the strongest absorption falls back to 1.8 per μm, at 2.60 eV.", "Up to 10 eV, the mean ε₂, smoothed by 0.1 eV, has peaks of 1.9 at 2.8 eV, 0.97 at 3.2 eV, 2.8 at 5.9 eV and 2.9 at 8.8 eV.", "The mean index rises by 0.1906 from 656 to 486 nm, for an Abbe number of 5.6, which doesn't count, since the crystal absorbs at or near those wavelengths.", "Sunlight (AM1.5G) offers 6.2 mA/cm² above the band gap of 2.50 eV, of which a film 500 nm thick on a mirror, with no reflection at its front, absorbs 5.5. With only the radiative loss of a perfect absorber with that gap, a film's efficiency would be 11.1%. That is as uncertain as the absorption near the edge.", "The shift exceeds the gap that it corrects, so the strength of the absorption near the edge is uncertain. Where that absorption is strong, the index is uncertain too, even at long wavelengths. In a magnet one shift for all transitions is crude, and those within an ion's own shell, which colour many such crystals, are missing. Its magnetic order, with its orbitals, has less symmetry than the given structure, and so adds to any difference between polarisations. Domains, or warmth, would average that part out. With Np, spin–orbit coupling could lower the edge by anything from almost nothing to about 1.2 eV, and no value from this spectrum is corrected for that. If p, d or f levels of Np form a band edge, spin–orbit coupling mixes them, which can brighten a weak or forbidden transition, though not one that parity forbids, and can shrink the spread between polarisations. r²SCAN+rVV10 misplaces the f levels of Np, so the transitions from or to them are unreliable.", "The order of its spins splits polarisations that the given structure makes alike, so the spread of the onsets is unsure, and the birefringence may owe something to that order.", "The remaining notes are on the crystal's structure and ground state.", "The magnetic order is undecided, since the lowest states are too close to rank with confidence.", "In its magnetic order, a distortion strains the crystal by up to 0.7% and shifts atoms by up to 0.06 Å, which is averaged out in the structure that is given."]}, "run_times": {"this_property": ["HSE06 single point with band energies, 2 runs (24 atoms, 8 k-points, bands at 2 k-points, spin-polarised): 14 to 15 min each on 32 vCPUs (Intel Xeon).", "PBEsol+U single point, 2 runs (24 atoms, 9 k-points, spin-polarised): 56 s to 5.1 min each on 4 vCPUs (Intel Xeon).", "PBEsol+U search for the lowest filling of the orbitals (24 atoms, 9 k-points, spin-polarised, light settings): 13 min on 4 vCPUs (Intel Xeon).", "r²SCAN+rVV10 single point with independent-particle optics, 2 runs (24 atoms, 72 k-points, spin-polarised): 2.1 min (1 k-point for the optics, 84 empty bands) and 74 min (155 empty bands, k·p interpolation between the k-points) on 16 vCPUs.", "Together these used 37 vCPU-hours."]}}